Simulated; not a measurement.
{"material": "amorphous SiO₂/largely crystalline HfO₂ with an oxide layer of 75% W and 25% Sr", "family": "dipole layers between amorphous silica and largely crystalline hafnia", "design": {"dopant": "W", "codopant": "Sr", "share": 25}, "added_cations_1e14_per_cm2": {"Sr": 1.81, "W": 5.44}, "method": "Learned potentials made this structure. NEP89 quenched the two films, and PET-MAD relaxed them, and then, with every mass set to 25 u, melted the middle of the stack at 5000 K, held it at 3200 K for 4.5 ps, cooled it to 1400 K in 9 ps and then to 100 K, and relaxed it. r²SCAN at 500 eV (PAW, Γ point, dipole correction) then relaxed it for up to 12 steps, towards 0.12 eV/Å. Atoms tagged 0 stayed where the potentials put them, and those tagged 2 moved as one body. The undoped stacks' and crystalline oxides' values were calculated beforehand in the DFT code, with the same PAW files. A threshold shift is the vacuum step of a blank, which is the same stack with a layer of HfO₂, less this stack's.", "check_against_measurements": "This method missed its check: for six elements, differences between mean shifts were 0.32 V off, where 0.25 was allowed and predicting no change gives 0.44. That supports a large change's direction, and not its size. The other quantities are unchecked. Measured with Sr alone, in other stacks: the most negative of five caps of unknown dose (Kirsch et al., Applied Physics Letters, 2008), whose shifts were 0.25 to 0.6 V in size (Sivasubramani et al., VLSI Symposium 2007). No measured shift was compared for W.", "limits": "There is no silicon channel, gate metal or fixed charge, and the layer was put at the interface by hand. The potentials have no explicit long-range electrostatics. PET-MAD's energies favour large dipoles more than r²SCAN's do, so it probably exaggerates differences between layers. The slab's free faces can set its gap. The melt's height is fixed by an assumed volume for each oxide, which the added thickness mostly repeats.", "note": "This is one small glass. Its step scatters from glass to glass by 0.6 to 1.2 V, depending on the layer, so only the mean of many is a prediction. A state's shares are as the DFT code divides it among the atoms, and another division would give other shares.", "zero_of_the_shifts": "The blank only adds HfO₂ to HfO₂, which should shift nothing, yet its vacuum step lies 0.26 ± 0.05 V from that of the stack with no layer, for an unknown cause. So the zero of these shifts is unsure by about that much, and those from the blank were mostly more negative than the measured ones.", "threshold_shift_of_all_cells_V": {"mean": -0.501, "standard_error": 0.077, "cells": 128, "mean_from_the_stack_with_no_layer": -0.236}, "r2SCAN": {"vacuum_step_hafnia_less_silica_eV": -0.091, "slab_gap_eV": 4.019, "highest_filled_state_shares": {"O": 0.96, "Si": 0.0, "Hf": 0.04, "W": 0.0, "Sr": 0.0}, "lowest_empty_state_shares": {"O": 0.39, "Si": 0.01, "Hf": 0.05, "W": 0.54, "Sr": 0.01}, "threshold_shift_V": -0.793, "largest_force_left_eV_per_angstrom": 0.109, "dopants": {"Sr": {"effective_coordination_number": 4.81, "oxygen_bond_angstrom": 2.456, "share_of_its_oxygens_on_Si": 0.1, "share_of_its_oxygens_on_Hf": 0.0}, "W": {"effective_coordination_number": 4.18, "oxygen_bond_angstrom": 1.815, "share_of_its_oxygens_on_Si": 0.0, "share_of_its_oxygens_on_Hf": 0.52}}, "Si_O_Si_bridges": 48, "oxygens_on_one_Si": 0, "O_O_bonds": 0}, "structure_from_the_learned_potentials": {"cell_angstrom": [10.5, 10.5, 30.0], "elements": "O Si O O O O Si O O O Si O O Si O O Si Si Si O O Si O O O Si Si O Si O O O Si O O Si Si O O Si O Si O Si O O O O Si Si O O Si O O Si O O Si O O O O O O O Si O O O Si O O O Hf O O O O O Hf O O Hf O O Hf O O O Hf O O O Hf O O O Hf O Hf O O O O O O O O O O O Hf O O Hf Hf Hf O O Hf O O Hf Hf Hf Hf Hf Hf Hf O O O Hf Hf Hf O O O O O O Hf O W W O O O O Sr W O O W W Sr O O O O O O O O O O O W O O O", "tags": "0100100010110011011101001011001101001001100010000001001000010111011011111122122211121122122121122121112221121222221121222221212221111111211112121111111111111111111111111111", "positions_angstrom": [[7.891, 5.193, 6.191], [9.338, 1.786, 10.257], [6.822, 0.282, 7.921], [1.609, 0.13, 7.871], [1.846, 1.57, 10.169], [0.536, 1.276, 5.75], [8.693, 3.921, 6.855], [8.406, 7.182, 7.892], [3.509, 8.986, 11.791], [0.491, 7.145, 7.785], [8.816, 4.68, 9.964], [7.811, 1.705, 9.741], [2.058, 3.404, 5.241], [9.74, 7.282, 8.831], [9.675, 6.092, 9.983], [7.095, 8.934, 9.784], [4.563, 2.6, 8.13], [2.359, 7.968, 11.292], [3.27, 5.081, 11.312], [7.292, 5.007, 10.46], [5.439, 8.671, 7.624], [9.971, 9.341, 11.075], [3.94, 5.146, 5.102], [1.858, 6.798, 5.512], [3.025, 5.214, 9.719], [4.308, 0.776, 5.801], [6.025, 5.968, 10.818], [0.892, 8.672, 11.601], [6.03, 9.64, 8.775], [7.02, 7.79, 5.718], [6.022, 9.763, 12.037], [3.931, 1.087, 11.758], [7.302, 1.797, 8.187], [9.84, 8.723, 9.578], [4.41, 7.724, 5.357], [0.564, 7.515, 6.188], [7.092, 8.711, 11.388], [9.622, 7.086, 5.56], [4.414, 2.258, 5.052], [3.158, 2.218, 10.885], [7.98, 10.488, 14.935], [1.221, 1.483, 8.674], [6.127, 2.892, 8.227], [3.434, 6.524, 5.838], [4.864, 5.2, 11.676], [3.928, 3.719, 7.175], [5.436, 10.142, 5.444], [4.317, 1.161, 7.393], [8.194, 6.815, 6.312], [3.628, 3.622, 5.586], [8.135, 2.38, 6.903], [2.535, 6.432, 11.999], [0.884, 2.815, 6.17], [3.536, 6.479, 7.448], [10.133, 1.538, 8.88], [1.424, 10.497, 6.25], [8.848, 4.271, 8.416], [2.868, 0.084, 5.513], [5.616, 8.594, 6.008], [9.465, 3.369, 10.768], [0.703, 9.109, 5.931], [6.62, 7.194, 11.714], [2.793, 3.58, 11.736], [4.834, 10.158, 9.75], [10.112, 3.799, 6.082], [4.072, 2.657, 9.644], [3.638, 6.557, 9.027], [1.507, 2.741, 7.687], [5.209, 6.599, 9.538], [8.646, 8.825, 11.952], [4.564, 10.138, 11.366], [2.718, 7.739, 9.707], [2.355, 0.815, 15.269], [6.483, 8.671, 21.024], [10.077, 0.633, 23.418], [8.329, 10.017, 23.131], [6.633, 0.863, 21.24], [6.577, 9.695, 24.943], [8.328, 7.293, 22.939], [8.325, 2.044, 22.932], [9.72, 3.159, 17.928], [3.154, 0.848, 21.286], [0.437, 2.907, 19.462], [4.826, 8.548, 24.52], [10.001, 6.231, 21.214], [1.525, 6.703, 16.313], [1.326, 8.549, 24.524], [1.326, 4.771, 23.134], [5.385, 8.59, 18.719], [4.826, 10.018, 23.129], [8.326, 3.295, 24.518], [3.139, 1.416, 17.688], [8.327, 4.768, 23.132], [4.447, 6.83, 16.802], [8.25, 7.451, 20.783], [3.078, 2.002, 24.887], [3.081, 7.254, 24.896], [1.578, 6.035, 19.173], [6.576, 5.882, 23.423], [1.357, 0.32, 19.46], [9.997, 9.985, 19.717], [7.416, 6.605, 19.051], [4.824, 4.77, 23.132], [6.573, 7.254, 24.891], [6.576, 2.003, 24.886], [3.06, 6.157, 21.288], [3.144, 8.554, 14.492], [4.823, 7.295, 22.936], [0.53, 8.217, 18.95], [4.824, 2.044, 22.932], [10.073, 2.001, 24.89], [1.326, 10.019, 23.131], [3.076, 0.633, 23.417], [1.323, 7.297, 22.941], [4.832, 6.116, 19.372], [8.222, 2.238, 20.881], [8.328, 8.547, 24.522], [3.223, 4.828, 19.473], [3.075, 9.695, 24.944], [1.323, 2.046, 22.934], [4.825, 3.295, 24.518], [10.078, 9.694, 24.947], [10.074, 7.252, 24.9], [1.201, 7.313, 20.763], [10.076, 5.885, 23.426], [1.441, 1.91, 20.819], [1.325, 3.297, 24.52], [6.578, 0.632, 23.416], [3.075, 5.885, 23.424], [6.711, 10.136, 19.495], [10.068, 1.036, 21.311], [2.943, 3.334, 20.788], [6.722, 0.323, 17.399], [6.617, 4.748, 19.642], [4.773, 7.553, 20.803], [4.803, 2.181, 20.783], [6.576, 4.443, 24.945], [6.637, 6.056, 21.317], [8.416, 0.904, 19.406], [3.096, 8.601, 20.333], [6.522, 3.342, 21.185], [10.076, 4.442, 24.948], [3.182, 10.163, 18.941], [3.074, 4.443, 24.947], [0.372, 6.734, 17.623], [2.472, 2.667, 16.532], [6.437, 5.159, 17.373], [6.883, 7.86, 16.358], [0.696, 2.896, 16.466], [9.561, 7.646, 16.92], [8.735, 8.196, 14.779], [7.76, 1.164, 16.223], [5.564, 4.9, 14.82], [4.953, 3.582, 19.282], [2.111, 9.561, 15.488], [5.958, 7.123, 17.619], [3.368, 5.918, 14.885], [8.26, 5.182, 15.069], [9.806, 0.484, 11.166], [9.405, 1.174, 16.973], [0.446, 9.208, 15.039], [6.91, 2.476, 15.033], [10.107, 8.77, 21.23], [2.613, 9.274, 17.237], [3.229, 3.363, 15.114], [8.419, 3.763, 19.566], [2.798, 4.106, 17.628], [4.897, 0.629, 19.43], [6.936, 4.274, 15.719], [10.055, 5.113, 17.647], [7.817, 3.076, 17.12], [8.35, 8.9, 19.294]]}, "structure_after_r2SCAN": {"cell_angstrom": [10.5, 10.5, 30.0], "elements": "O Si O O O O Si O O O Si O O Si O O Si Si Si O O Si O O O Si Si O Si O O O Si O O Si Si O O Si O Si O Si O O O O Si Si O O Si O O Si O O Si O O O O O O O Si O O O Si O O O Hf O O O O O Hf O O Hf O O Hf O O O Hf O O O Hf O O O Hf O Hf O O O O O O O O O O O Hf O O Hf Hf Hf O O Hf O O Hf Hf Hf Hf Hf Hf Hf O O O Hf Hf Hf O O O O O O Hf O W W O O O O Sr W O O W W Sr O O O O O O O O O O O W O O O", "tags": "0100100010110011011101001011001101001001100010000001001000010111011011111122122211121122122121122121112221121222221121222221212221111111211112121111111111111111111111111111", "positions_angstrom": [[7.891, 5.193, 6.191], [9.343, 1.794, 10.262], [6.822, 0.282, 7.921], [1.609, 0.13, 7.871], [1.869, 1.567, 10.156], [0.536, 1.276, 5.75], [8.693, 3.921, 6.855], [8.406, 7.182, 7.892], [3.538, 8.968, 11.817], [0.491, 7.145, 7.785], [8.825, 4.68, 9.967], [7.82, 1.71, 9.734], [2.058, 3.404, 5.241], [9.74, 7.282, 8.831], [9.684, 6.093, 9.974], [7.104, 8.922, 9.745], [4.563, 2.6, 8.13], [2.376, 7.989, 11.255], [3.271, 5.091, 11.373], [7.3, 4.986, 10.45], [5.439, 8.671, 7.624], [9.97, 9.347, 11.06], [3.94, 5.146, 5.102], [1.858, 6.798, 5.512], [3.023, 5.229, 9.764], [4.308, 0.776, 5.801], [6.029, 5.938, 10.8], [0.904, 8.681, 11.522], [6.03, 9.64, 8.775], [7.02, 7.79, 5.718], [6.05, 9.726, 12.045], [3.956, 1.084, 11.756], [7.302, 1.797, 8.187], [9.817, 8.732, 9.557], [4.41, 7.724, 5.357], [0.564, 7.515, 6.188], [7.103, 8.678, 11.333], [9.622, 7.086, 5.56], [4.414, 2.258, 5.052], [3.172, 2.222, 10.894], [6.761, 11.564, 14.704], [1.221, 1.483, 8.674], [6.127, 2.892, 8.227], [3.434, 6.524, 5.838], [4.876, 5.183, 11.654], [3.928, 3.719, 7.175], [5.436, 10.142, 5.444], [4.317, 1.161, 7.393], [8.194, 6.815, 6.312], [3.628, 3.622, 5.586], [8.135, 2.38, 6.903], [2.496, 6.471, 11.983], [0.884, 2.815, 6.17], [3.536, 6.479, 7.448], [10.136, 1.546, 8.88], [1.424, 10.497, 6.25], [8.848, 4.271, 8.416], [2.868, 0.084, 5.513], [5.616, 8.594, 6.008], [9.479, 3.373, 10.763], [0.703, 9.109, 5.931], [6.614, 7.184, 11.663], [2.799, 3.574, 11.736], [4.849, 10.144, 9.77], [10.112, 3.799, 6.082], [4.085, 2.65, 9.644], [3.655, 6.535, 9.033], [1.507, 2.741, 7.687], [5.238, 6.549, 9.494], [8.629, 8.85, 11.91], [4.58, 10.13, 11.387], [2.777, 7.766, 9.683], [1.174, 1.722, 15.079], [5.175, 9.669, 20.81], [8.759, 1.629, 23.195], [7.012, 11.012, 22.908], [5.318, 1.868, 21.023], [5.26, 10.69, 24.72], [7.01, 8.289, 22.716], [7.007, 3.039, 22.709], [8.448, 4.131, 17.711], [1.837, 1.833, 21.04], [-0.858, 3.942, 19.264], [3.509, 9.543, 24.297], [8.687, 7.216, 20.979], [0.215, 7.814, 16.096], [0.008, 9.545, 24.301], [0.008, 5.766, 22.911], [4.08, 9.569, 18.511], [3.508, 11.014, 22.906], [7.008, 4.29, 24.295], [1.828, 2.405, 17.505], [7.009, 5.764, 22.908], [3.142, 7.782, 16.624], [6.937, 8.449, 20.563], [1.76, 2.998, 24.664], [1.763, 8.249, 24.673], [0.262, 7.004, 18.947], [5.259, 6.878, 23.2], [0.031, 1.324, 19.236], [8.681, 10.972, 19.499], [6.09, 7.596, 18.821], [3.506, 5.765, 22.909], [5.256, 8.25, 24.668], [5.258, 2.998, 24.662], [1.748, 7.133, 21.053], [1.882, 9.456, 14.279], [3.505, 8.29, 22.713], [-0.761, 9.197, 18.741], [3.506, 3.039, 22.708], [8.755, 2.997, 24.667], [0.008, 11.014, 22.908], [1.758, 1.629, 23.194], [0.005, 8.292, 22.718], [3.522, 7.088, 19.142], [6.908, 3.227, 20.664], [7.01, 9.542, 24.299], [1.916, 5.799, 19.216], [1.757, 10.691, 24.721], [0.005, 3.042, 22.711], [3.507, 4.29, 24.294], [8.76, 10.689, 24.724], [8.756, 8.247, 24.677], [-0.102, 8.289, 20.548], [8.758, 6.88, 23.202], [0.12, 2.906, 20.6], [0.007, 4.292, 24.297], [5.26, 1.627, 23.193], [1.757, 6.88, 23.201], [5.401, 11.127, 19.282], [8.75, 2.036, 21.085], [1.641, 4.316, 20.533], [5.409, 1.324, 17.157], [5.304, 5.727, 19.414], [3.474, 8.52, 20.591], [3.495, 3.178, 20.562], [5.258, 5.438, 24.722], [5.314, 7.056, 21.09], [7.088, 1.893, 19.202], [1.793, 9.583, 20.139], [5.209, 4.348, 20.961], [8.758, 5.437, 24.724], [1.875, 11.167, 18.785], [1.757, 5.438, 24.724], [-0.92, 7.719, 17.422], [1.197, 3.602, 16.285], [5.16, 6.142, 17.123], [5.543, 8.889, 16.142], [-0.574, 3.799, 16.226], [8.202, 8.581, 16.797], [7.474, 9.254, 14.684], [6.467, 2.19, 16.022], [4.243, 5.888, 14.58], [3.651, 4.559, 19.04], [0.897, 10.476, 15.322], [4.659, 8.119, 17.414], [2.017, 6.781, 14.801], [6.953, 6.177, 14.771], [9.813, 0.489, 11.156], [8.088, 2.138, 16.839], [-0.796, 10.206, 14.919], [5.561, 3.479, 14.823], [8.795, 9.764, 21.011], [1.383, 10.234, 17.076], [1.928, 4.259, 14.827], [7.094, 4.729, 19.303], [1.528, 5.101, 17.324], [3.602, 1.628, 19.216], [5.638, 5.288, 15.464], [8.856, 6.054, 17.349], [6.591, 4.094, 16.824], [7.04, 9.89, 19.077]]}, "run_times": ["melt and quench of 2 cells with the learned potential PET-MAD, 64 runs (172 atoms): 2,326 to 5,954 s each on 4 vCPUs (AMD EPYC, Intel Xeon).", "r²SCAN relaxation, 128 runs (172 atoms): 147 to 1,812 s each on 16 vCPUs (AMD EPYC, Intel Xeon).", "HSE06 single point, 4 runs (172 atoms): 486 to 867 s each on 16 vCPUs (AMD EPYC, Intel Xeon)."]}